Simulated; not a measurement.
{"property": "adsorption energy beyond DFT", "adsorbate": "PH3", "adsorbate_name": "phosphine", "adsorbate_formula": "H3P", "surface": "bare α-Al₂O₃(0001)", "series": ["Adsorption of the hydrides of Si, P, S and Cl on bare α-Al₂O₃(0001), changing the element", "Adsorption of the hydrides of group 15 on bare α-Al₂O₃(0001), changing the element", "Adsorption of the compounds MH3 on bare α-Al₂O₃(0001), changing the central atom M", "Adsorption of PH3 on bare oxides, changing the oxide", "Adsorption of PH3 on bare Al₂O₃, changing its form and face", "Adsorption of PH3 on α-Al₂O₃(0001), changing how the surface is ended"], "definition": "The energy of the slab with one adsorbate, less those of the relaxed clean slab and the free adsorbate, so that a negative one means binding. It has no zero-point, thermal or spin–orbit term.", "slab": "The slab was cut from the bulk crystal, with 4 Al–O₃–Al layers, of which the lowest is held. Its back is bare and relaxed. Its cell has 56 Al and 84 O, and one adsorbate on one side, which is 0.73 per nm².", "structures": "A value beyond DFT is from single points on r²SCAN+rVV10's lattice and structures, and not at its own minimum. The structure with the adsorbate is the lowest found in which it stays whole, from poses that learned potentials proposed. Its P is bonded to 1 Al of the surface.", "methods": {"RPA": "Exact exchange and the RPA's correlation on PBEsol's orbitals, with PAW, cutoffs of 570 eV for the orbitals and 200 eV for the response, and the DFT code's own corrections for that cutoff and for the mesh. It takes the whole slab, without spin, in a cell 22 Å high, with the Γ point, and the free adsorbate in a box. rSE adds renormalised single excitations.", "the functionals": "Plane-wave PAW DFT, with a dipole correction and Gaussian smearing of 0.01 eV, extrapolated to none. r²SCAN+rVV10 relaxed the slabs at a cutoff of 570 eV with the Γ point. rev-vdW-DF2, RPBE-D3, HSE06-D3 and ωB97M-V are self-consistent single points on those structures, at 510 eV (570 for ωB97M-V). D3 is the dftd3 library's, with zero damping for RPBE and Becke–Johnson damping for HSE06. The free adsorbate is in a box, at Γ. The DFT code's cutoffs are the middle of a smooth edge, and its single points have its search for lower electronic states. The slab's runs have no spin, and that with the adsorbate was tested for a magnetic state."}, "known_errors": {"beyond DFT": "This sort of face and adsorbate is unchecked against measurements. Against 25 measured energies of small molecules on bare MgO, TiO₂ and ZnO, RPA+rSE erred by 0.15 eV (24%) on average, nearly all by binding too strongly, which met our marks; RPA erred by 0.09 eV (15%) on average, which met our marks; r²SCAN+rVV10 erred by 0.12 eV (20%) in the same cases. In 76 adsorptions on covalent faces, mostly weak ones (with a median of 0.4 eV), correcting a cluster to CCSD(T) moved RPA+rSE by 0.03 eV (6%) on average, and the RPA alone lay 0.09 eV (17%) from the result. In tests of convergence alone, a finer mesh or a higher response cutoff moved the RPA by 0.01 eV (1%) on average.", "the functionals": "Against 25 measured energies of small molecules on bare MgO, TiO₂ and ZnO, r²SCAN+rVV10 passed our check. It missed them by 0.12 eV on average (20% of their mean), always binding too strongly, and changes between like cases by 0.08 eV (23%). The other methods' errors in the energies were 9% in rev-vdW-DF2, 17% in RPBE-D3, 24% in HSE06-D3 and 19% in ωB97M-V. None of those adsorbates had P, so this case counts as unchecked. In 76 adsorptions of molecules on silicon and, less often, its oxide and nitride, mostly weak ones, the mean differences from our values corrected to CCSD(T) were 8% (0.05 eV) for r²SCAN+rVV10, 10% for rev-vdW-DF2, 12% for ωB97M-V, 15% for RPBE-D3 and 17% for HSE06-D3. In 70 random cases, two searches that were at least as thorough as this one differed by over 0.05 eV in five (by up to 1.2 eV, or about 50%), and in a sixth only one of them found a minimum with the molecule whole. So a lower structure is missed in a few per cent or more. In 25 cases, 1.3 to 2 times the area moved the energy by 0.02 eV on average (1%), and 0.19 at most. In 27 cases on nine crystalline faces, a slab half as thick again moved it by 0.01 eV on average (1%) and 0.08 at most, but on rutile TiO₂(110) the thickness moved it by up to 0.3 eV (12%)."}, "adsorption_energy_eV": {"RPA+rSE": -0.95, "RPA": -0.82, "r²SCAN+rVV10": -0.96, "rev-vdW-DF2": -0.87, "RPBE-D3": -0.86, "HSE06-D3": -1.07, "ωB97M-V": -0.89}, "agreement": "All the methods agree on the sign.", "parts_of_RPA+rSE_eV": {"without_correlation": -0.43, "RPA_correlation": -0.39, "single_excitations": -0.13}, "structure": {"about": "In Å, from the slab's nearest atom, with z along the outward normal.", "cell_ang": [[12.576, 0.0, 0.0], [-6.288, 10.891, 0.0], [0.0, 0.0, 24.0]], "adsorbate": ["P 0.00 0.01 2.47", "H 0.99 0.76 3.13", "H -1.14 0.48 3.13", "H 0.16 -1.22 3.14"], "nearest_atoms_of_the_slab": ["Al 0.00 0.00 0.00", "O -0.27 1.64 -0.41", "O 1.55 -0.58 -0.41", "O -1.28 -1.05 -0.41", "O 2.29 2.04 -0.39", "O -2.91 0.96 -0.39", "O 0.62 -3.00 -0.39", "Al -1.78 2.06 -1.26", "Al 2.68 0.52 -1.26", "Al -0.89 -2.57 -1.26"]}, "run_times": ["the RPA on PBEsol's orbitals, in the DFT code, 2 runs (140 to 144 atoms): 57 to 66 s each on one H200.", "the RPA on PBEsol's orbitals, in the DFT code (4 atoms): 15 s on one H100."]}